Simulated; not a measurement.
{"formula": "YCu2Al", "space_group": "R-3m", "property": "orbital make-up of the electronic states", "method": {"name": "r²SCAN, with Löwdin's projections of the states", "program": "our DFT code", "known_error": "In our tests on 61 crystals, our DFT code and VASP agreed within 0.05 eV on a centre and 1 point on a share nine times in ten, but another choice of orbitals often changes a share by 10 to 60% of itself, and typically moves a centre by 0.1 eV, or by 0.3 for an early metal's d and 0.7 for a metal's p."}, "notes": ["Our DFT code projects the states on free atoms' orbitals, made orthogonal by Löwdin's method, and our own script averages over energy, so counts and shares are approximate.", "A shell's centre is the mean energy of the middle 80% of its filled states, over all its element's atoms, and its marks are the means around their 10% and 90% points. Its count includes its share of the bonds, so a formally empty shell has one too.", "Energies are from the Fermi level, and states are counted down to −12 eV, or −17 for Y 4d and Al 3p. A shell may have gaps between its marks, so its centre is a mean and needn't be a level. Weight in a distant band can pull a mark far out, and the centre too.", "Densities of states are of both spins, and are converged to about 5%, except beside narrow peaks and in dips. Those at the Fermi level are averaged over about 0.1 eV, so beside a steep edge they take in its tail.", "The rest of the states lies in shells that aren't named, such as most elements' outer s, or in no orbital, as between the atoms. Most metals' empty p shells aren't projected on, so their neighbours' counts and shares take in part of that weight.", "The d shell of Y is wide enough to take in part of the neighbours' states, so its weight in the filled states and at the Fermi level can be too high."], "structure": {"cell": {"a": 4.264, "c": 13.31}, "sites": [["Y", "3a", 0, 0, 0], ["Cu", "6c", 0, 0, 0.2081], ["Al", "3b", 0, 0, 0.5]], "relaxed_in": "r²SCAN", "starting_structure": "a calculated one from the Alexandria database"}, "values": {"filled_shells": {"Y 4d": {"electrons_per_atom": 2.2, "centre_eV": -2.38, "lower_mark_eV": -5.7, "upper_mark_eV": -0.3}, "Cu 3d": {"electrons_per_atom": 9.7, "centre_eV": -3.54, "lower_mark_eV": -4.4, "upper_mark_eV": -2.8}, "Al 3p": {"electrons_per_atom": 2.8, "centre_eV": -2.77, "lower_mark_eV": -5.7, "upper_mark_eV": -0.5}}, "states_at_the_fermi_level_per_eV_per_atom": 0.35, "mean_states_per_eV_per_atom_in_ranges_from_the_fermi_level": {"−1.5 to 0 eV": 0.46, "−0.3 to 0 eV": 0.43, "0 to 0.3 eV": 0.4, "0 to 1.5 eV": 0.46}, "shares_at_the_fermi_level_percent": {"Y 4d": 45, "Al 3p": 26, "Cu 3d": 10, "the rest": 18}, "states_at_the_fermi_level_per_eV_per_atom_of_its_element": {"Y 4d": 0.63, "Cu 3d": 0.072, "Al 3p": 0.37}}, "ground_state": {"method": "r²SCAN", "program": "our DFT code", "energy_above_hull_meV_per_atom": 34, "magnetic_order": "none"}, "notes_on_the_results": {"notes": ["Within 1.5 eV of the Fermi level the density of states, per eV and atom and averaged over about 0.1 eV, is highest (0.58) at +0.40 eV. Within 1.5 eV of the Fermi level it is lowest (0.34) at +0.05 eV.", "The remaining notes are on the crystal's structure and ground state.", "Another structure of this formula, one from Alexandria in space group P6_3/mmc, lies 17 meV per atom below the crystal."]}, "run_times": {"this_property": ["Our DFT code, r²SCAN single point with density of states (4 atoms, 10×10×10 k-mesh, 18×18×18 k-mesh for the density of states): 42 s on 4 vCPUs (Intel Xeon)."]}}